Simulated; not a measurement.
{"formula": "Y2Fe3Ir2B4", "space_group": "Fmmm", "property": "altermagnetism and spin splitting", "method": {"name": "r²SCAN", "program": "dft", "known_error": "Its classing of a given order agreed with a second analysis for all 137 antiferromagnets in our tests, so it is as sure as the calculated order and structure."}, "notes": ["The values leave out spin–orbit coupling.", "The remaining notes are on the crystal's structure and ground state.", "r²SCAN puts the magnetic metals Cr, Fe and Co too low in energy beside many of their compounds, so one that has been made can seem unstable, most of all where that element is among its competing phases.", "r²SCAN can give a metal moments that are too large, or that the real one lacks, and can choose the wrong order."], "caution": "The crystal's structure or ground state is in some doubt; see the notes after the results.", "values": {"is_altermagnet": false, "largest_spin_moment_within_a_sphere_μB": 2.28}, "structure": {"cell": {"a": 5.371, "b": 9.623, "c": 11.099}, "sites": [["Y", "8i", 0, 0, 0.3543], ["Fe", "4a", 0, 0, 0], ["Fe", "8e", 0.25, 0.25, 0], ["Ir", "8f", 0.25, 0.25, 0.25], ["B", "16m", 0, 0.1549, 0.1271]], "relaxed_in": "r²SCAN", "starting_structure": "a calculated one from the Open Quantum Materials Database"}, "ground_state": {"method": "r²SCAN", "program": "dft", "energy_above_hull_meV_per_atom": 95, "magnetic_order": "antiferromagnetic", "kind_of_order_is_decided_in_this_method": false}, "notes_on_the_results": {"notes": ["In the calculated order, spins are parallel out to 5.51 Å, and opposed in all of the Fe2–Fe2 pairs at 5.55 Å and in all of the Fe1–Fe1 pairs at 6.17 Å. An element's sites are numbered as they come in the structure. The real crystal's pattern can be another.", "It isn't an altermagnet, since a translation takes one spin's atoms to the other's, which makes the two spins' bands the same at every k-point. None of the orders that were searched is one.", "The remaining notes are on the crystal's structure and ground state.", "The magnetic order is undecided, since the lowest states are too close to rank with confidence."]}}